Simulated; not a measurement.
{"formula": "NbCo3", "space_group": "P6_3/mmc", "property": "magnetic ground state among collinear orders", "method": {"name": "r²SCAN", "program": "dft", "known_error": "On metals of V to Ni other than oxides and halides in our tests, it told rightly whether a magnet has a net moment or is an antiferromagnet in 82 of 96, made strong magnets' net moments 14% too large on average, and gave moments to 13 of 22 that have no magnetic order. Its competing phases and elements may have used one too. Put on one zero, their energies agreed within 0.13 meV per atom in nine of ten, but about one magnetic run in fifty ended in another state."}, "notes": ["The moments are spins alone, and a site's is that within a sphere whose radius is about 0.4 of its atom's shortest bond.", "r²SCAN puts the magnetic metals Cr, Fe and Co too low in energy beside many of their compounds, so one that has been made can seem unstable, most of all where that element is among its competing phases.", "r²SCAN can give a metal moments that are too large, or that the real one lacks, and can choose the wrong order."], "caution": "Some of these results are doubtful; see the notes after them.", "structure": {"cell": {"a": 5.147, "c": 4.207}, "sites": [["Nb", "2c", "1/3", "2/3", 0.25], ["Co", "6h", 0.8405, 0.681, 0.25]], "relaxed_in": "r²SCAN", "starting_structure": "a calculated one from the Materials Project"}, "values": {"magnetic_order": "antiferromagnetic", "kind_of_order_is_decided_in_this_method": true, "net_moment_μB_per_formula_unit": 0.0, "site_moments_μB": {"Nb": [0.1, -0.1], "Co": [1.22, -1.22, 1.13, -1.13]}, "list_of_orders": [{"order": "the ground state's order (spins opposed in none of the Co–Co pairs at 2.44 Å, none at 2.51 Å and 2/3 at 2.69 Å)", "energy_meV_per_magnetic_atom": -1.0}, {"order": "parallel spins (0.4 μB on Nb and 0.9 μB on Co)", "energy_meV_per_magnetic_atom": 0}, {"order": "spins opposed in 2/3 of the Co–Co pairs at 2.44 Å, 1/3 at 2.51 Å and none at 2.69 Å (0.8 μB on Co)", "energy_meV_per_magnetic_atom": 9.0}]}, "measured": ["Measured on Co3Nb (C15, Fd-3m): saturation moment per atom 0.128 μB."], "ground_state": {"method": "r²SCAN", "program": "dft", "energy_above_hull_meV_per_atom": 40}, "notes_on_the_results": {"notes": ["By their coarse meshes of k-points, the list's energies can be several meV off.", "Another structure of this formula, one from the Materials Project in space group P6_3mc, lies 10 meV per atom below the crystal.", "Spins are parallel out to 2.54 Å, and opposed in 2/3 of the Co–Co pairs at 2.68 Å and in none at 3.54 Å.", "This is the lowest state found from 33 collinear starts. The list's distances and energies, per Co, are from rougher runs with fewer k-points, on the structure relaxed from parallel spins. With the two compared states relaxed and with the full k-points, this state lies 5.7 meV per Co below parallel spins. The list leaves out further states, from +11.3 up.", "In its magnetic order, a distortion strains the crystal by up to 0.3% and shifts atoms by up to 0.02 Å, which is averaged out in the structure that is given."]}}